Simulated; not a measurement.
{"property": "binding of a point defect to a dislocation", "host": "GaAs", "host_structure": "zinc-blende", "dislocation": "90° Shockley partial", "burgers_vector": "1/6⟨112⟩, 2.31 Å long", "line": "⟨110⟩", "glide_plane": "{111}", "core": "As core", "form": "glide set, with the double-period reconstruction", "defect": "interstitial Zn", "series": ["Interstitials at the 90° Shockley partial (As core; double period) in GaAs, by defect", "Interstitial Zn at the dislocations of GaAs, by dislocation"], "definition": "The defect's energy in the perfect crystal less that at its best place found at the core, each over the same cell without it, so that a positive value means attraction. The defect is defined by the atoms added and removed, and may take any shape. The main value has the Fermi level at the middle of each method's own gap, and on each side the charge that HSE06 makes stable there, among those found. The cores' own bands keep their filling.", "cell": "A periodic cell of 576 atoms, 16.0 Å long along the line, has two straight dislocations of opposite sign, joined by a ribbon of intrinsic stacking fault. Each lies 20 Å from the nearest other, and the cell was strained to cancel its mean stress, except along the line. The two cores are chemically unlike, and can carry opposite charges, which shifts each one's electrostatic potential. One dislocation takes the defect.", "method": "Plane-wave PAW DFT in our DFT code, at 0 K, with no vibrations or spin–orbit coupling. Every run has a cutoff of 330 eV (the middle of its fade, and below the program's default for many elements), with our DFT code's larger frozen core for As, and Gaussian smearing of 0.01 eV. r²SCAN relaxed the structures, at its own lattice. The values in HSE06 and a dielectric-dependent r²SCAN hybrid (8.6% exact exchange, which is 1/ε∞ in r²SCAN) are single points on those. Each supercell's energy follows our DFT code's search for lower electronic states, magnetic ones included. The reference is a perfect supercell of 576 atoms with the same length along the line. Forces are under 0.02 eV/Å, at the k-point (¼, ¼, ¼). Charged cells have Kumagai and Oba's correction, with r²SCAN's static permittivity (a mean of 13.7), and the two cells are aligned by the potential at the atoms farthest from the cores. A charge counts only where our own test finds its carriers bound to the defect, and not spread through the cell or along a core. A carrier that only a hybrid's own relaxation would trap is missed.", "search": "At the core the learned potential PET-MAD made 96 relaxations, from unlike hollows and other places and from random leaps. At each charge of the main search another learned potential relaxed 76 starts. In 192 more in all, the interstitial had changed places with a near atom. DFT relaxed 43 structures: the lowest of those, and at other charges its own lowest and some with a bond opened, and some for their likeness to the crystal's best, and some from forms that were found for like defects or in other cells. The perfect crystal was searched likewise, with 14 in DFT.", "known_errors": "This kind of calculation missed its small check against measurements. In Si, r²SCAN binds neutral O 44% and neutral B 90% more strongly than measured, and neutral Au 53% more weakly, though measurements average over sites. A weaker check of sites, mostly against images of nitride alloys, passed with 9 of 10: in eight cases in GaN, AlN and diamond (four from one experiment) r²SCAN puts the solute on the observed side of the core, as its size alone would, and in GaN it picks the dislocation that gathers more Al, but not the one that gathers more Mg. Binding energies in other hosts, and the charge levels, are unchecked. In 15 repeats, a cell with 1.8 times the atoms changed r²SCAN's binding by 0.025 eV (3%) on average, and by up to 0.08 eV (20%) for a charged dopant in GaAs. In 5, a longer line changed it by 0.016 eV (1%) on average. In 29 random cases, two searches from different seeds, one twice as wide and neither with exchanges of atoms, gave main values within 0.05 eV in 25. For a vacancy and an interstitial in SiC they differed by 0.6 and 0.7 eV (19 and 66%). In 6 cases the energy at some charge differed by over 0.1 eV, so the other charges and the levels are less sure. On 67 bindings in 14 semiconductors, r²SCAN in VASP differed by 0.024 eV (2%) on average, and at most by 0.18 eV (43%), for Cu in InP. That leaves out five in which VASP ended in another spin state, and those in which it gave no value. In 58 tests of r²SCAN, PBEsol and RPBE on small cells, these settings gave forces within 0.5% of those at 600 eV with the default cores.", "doubts": ["A charged defect's binding here includes the electrostatic potential of a charged line, which depends on the distance to the other core, and in a real crystal on its screening.", "Some of these results are doubtful; see the notes after them."], "charge": {"at_the_core": -2, "in_the_perfect_crystal": 2}, "binding_energy_eV": {"r²SCAN": 2.22, "HSE06": 2.02, "dielectric-dependent r²SCAN hybrid": 2.33}, "agreement": "All find attraction. They span 0.31 eV, or 14% of their mean size.", "by_charge": {"+2": {"r²SCAN at the core": "4 As + 3 Ga at 2.50–3.04 Å, 0.0 μB, and metastable, as freeing carriers to a band gains 0.68 eV", "r²SCAN in the perfect crystal": "4 As + 6 Ga at 2.51–2.94 Å, 0.0 μB"}, "+1": {"r²SCAN at the core": "4 As + 2 Ga at 2.44–2.99 Å, 1.0 μB, and metastable, as freeing carriers to a band gains 0.76 eV", "r²SCAN in the perfect crystal": "4 As + 6 Ga at 2.53–2.92 Å, 1.0 μB"}, "0": {"r²SCAN at the core": "3 As + 1 Ga at 2.33–2.56 Å, 0.0 μB", "r²SCAN in the perfect crystal": "4 As + 1 Ga at 2.34–2.58 Å, 0.0 μB", "binding_eV": {"r²SCAN": 1.7, "HSE06": 1.61}}, "−1": {"r²SCAN at the core": "leaves holes in a band", "r²SCAN in the perfect crystal": "leaves electrons in a band"}, "−2": {"r²SCAN at the core": "4 As at 2.38–2.49 Å, 0.0 μB", "r²SCAN in the perfect crystal": "leaves electrons in a band"}, "−3": {"r²SCAN at the core": "2 As + 1 Ga at 2.27–2.64 Å, 1.0 μB, but not stable while the clean core is neutral, so the core itself may hold these carriers", "r²SCAN in the perfect crystal": "not calculated"}}, "charge_levels": {"about": "Transitions between the charges that count, in eV above the perfect crystal's valence edge, so with no shallow, hydrogen-like ones. HSE06 has only the charges that r²SCAN makes stable, or nearly so, in or near its gap, at the core or in the crystal. The core's are given only within the window in which the clean core stays neutral, as judged by the clean array's bands and by opening a bond to trap two carriers. Here it's narrowed by a deeper trap, which separate runs found by relaxing a guest's charged form without the guest.", "r²SCAN": {"crystal's_gap": 0.96, "in_the_perfect_crystal": {"+2/0": 0.55}, "window": [0.2, 0.51], "at_the_core": "none found", "binding_eV_with_the_Fermi_level_at_the_window's_ends": [1.11, 2.35]}, "HSE06": {"crystal's_gap": 1.36, "in_the_perfect_crystal": {"+2/0": 0.78}, "window": [0.25, 0.78], "at_the_core": {"0/−2": 0.37}, "binding_eV_with_the_Fermi_level_at_the_window's_ends": [0.54, 2.42]}}, "by_place": {"about": "r²SCAN's binding at each unlike place that it relaxed, with the charge +2 there and in the perfect crystal. It leaves out 5 where the defect didn't hold that charge or the other dislocation changed, which may be lower.", "columns": ["x from the core's middle (Å)", "y", "the clean site's volume (% over the crystal's)", "nearest atoms", "binding (eV)"], "rows": [[-2.1, 1.9, 5.0, "4 As + 3 Ga at 2.50–3.04 Å", -0.08], [2.2, 1.6, 5.1, "3 As + 2 Ga at 2.43–2.90 Å", -0.14], [0.2, 5.3, 4.3, "4 As + 6 Ga at 2.50–3.07 Å", -0.15], [-1.0, -4.6, -3.3, "4 As + 5 Ga at 2.46–2.94 Å", -0.28]]}, "structures_in_r²SCAN": {"about": "Of the main states. Atoms are given in Å from the guest, with z along the line, and at the core y normal to {111}. The crystal's nearest neighbours are 2.45 Å apart. An interstitial's clean site is the six nearest atoms of the clean cell. A Löwdin charge depends on its basis, and suits only a comparison of the two places.", "clean_core": {"period_ang": 8.02, "in_8.02_ang_of_line": {"rings_of_3_4_5_or_7_atoms": {"5": 4, "7": 8}, "atoms_without_their_four_usual_neighbours": {"As bonded to 1 As and 3 Ga": 4}}, "shortest_and_longest_bonds_ang": {"Ga–As": [2.39, 2.58], "As–As": [2.51, 2.51]}, "least_and_greatest_bond_angle_deg": [94, 133]}, "at_the_core": {"ang_from_the_core's_middle": 4.6, "side": "the extra half-plane's (compressed)", "clean_site's_Voronoi_volume_percent_over_the_crystal's": -1.6, "electron's_potential_energy_at_the_clean_site_over_the_far_atoms'_eV": -0.24, "nearest_atoms": "4 As at 2.38–2.49 Å", "host_atoms_that_moved_over_0.3_bonds": 8, "Lowdin_charge_e": 1.27, "moment_added_to_the_cell_muB": 0.0, "charge_correction_eV": 0.2, "atoms": ["Zn 0.00 0.00 0.00", "As -2.20 -0.91 0.08", "As 1.18 -0.78 -1.94", "As 1.16 -0.68 2.05", "As -0.70 2.31 -0.63", "Ga -0.95 2.68 1.66", "Ga -3.30 -0.09 -1.90", "Ga -3.28 -0.06 2.06", "Ga 0.06 0.09 -3.90", "Ga 3.39 0.10 -1.95", "Ga 1.24 -3.19 -1.95", "Ga 1.24 -3.12 2.08", "Ga -2.21 -3.29 0.08", "Ga 3.42 0.09 2.06", "As -2.88 2.33 -1.79", "Ga 0.86 3.50 -2.01", "Ga 0.27 0.03 4.19"]}, "in_the_perfect_crystal": {"nearest_atoms": "4 As + 6 Ga at 2.51–2.94 Å", "host_atoms_that_moved_over_0.3_bonds": 0, "Lowdin_charge_e": 1.4, "moment_added_to_the_cell_muB": 0.0, "charge_correction_eV": 0.21, "atoms": ["Zn 0.00 0.00 0.00", "As 0.00 -2.51 0.00", "As 2.36 0.84 0.00", "As -1.19 0.84 -2.05", "As -1.19 0.84 2.05", "Ga 2.40 -1.69 0.00", "Ga -1.20 -1.69 -2.08", "Ga -1.20 -1.69 2.08", "Ga 1.20 1.70 2.07", "Ga 1.20 1.70 -2.08", "Ga -2.40 1.70 0.00"]}}, "notes_on_the_results": {"doubts": ["Atoms over two bonds from the defect moved by up to 1.6 Å, so the core has shifted or been rebuilt, and the value holds for one defect in each 16 Å of line."]}, "run_times": ["r²SCAN relaxation of the host alone in the dipole's cell, with a search for lower electronic states, in our DFT code (576 atoms): 49 s on one H100.", "a search of a defect's sites and shapes, with the learned potential PET-MAD, 2 runs (576 atoms): 199 to 443 s each on 16 vCPUs (AMD EPYC, Intel Xeon).", "r²SCAN relaxation of the defect in the dipole's cell, with a search for lower electronic states, in our DFT code, 29 runs (577 atoms): 42 to 137 s each on one H200.", "relaxations with a learned potential, and not DFT, 16 runs (577 atoms): 4 to 26 s each on one shared H100.", "r²SCAN relaxation of the defect in the dipole's cell, with a search for lower electronic states, in our DFT code, 14 runs (577 atoms): 48 to 228 s each on one H100.", "r²SCAN relaxation of the host after the guest has left, in the dipole's cell, with a search for lower electronic states, in our DFT code, 2 runs (576 atoms): 70 to 99 s each on one H200.", "r²SCAN relaxation of the host after the guest has left, in the dipole's cell, with a search for lower electronic states, in our DFT code, 4 runs (576 atoms): 67 to 99 s each on one H100.", "HSE06 single point of the defect in the dipole's cell, with a search for lower electronic states, in our DFT code, 4 runs (577 atoms): 90 to 97 s each on one H200.", "HSE06 single point of the host alone in the dipole's cell, with a search for lower electronic states, in our DFT code (576 atoms): 87 s on one H200.", "HSE06 single point of the defect in the dipole's cell, with a search for lower electronic states, in our DFT code (577 atoms): 103 s on one H100.", "r²SCAN relaxation of carriers that the clean core traps, in the dipole's cell, with a search for lower electronic states, in our DFT code, 2 runs (576 atoms): 57 to 72 s each on one H200.", "HSE06 single point of carriers that the clean core traps, in the dipole's cell, with a search for lower electronic states, in our DFT code (576 atoms): 92 s on one H200.", "dielectric-dependent r²SCAN hybrid single point of the defect in the dipole's cell, with a search for lower electronic states, in our DFT code (577 atoms): 116 s on one H200.", "dielectric-dependent r²SCAN hybrid single point of the host alone in the dipole's cell, with a search for lower electronic states, in our DFT code (576 atoms): 120 s on one H200.", "r²SCAN relaxation of the host alone in the perfect supercell, with a search for lower electronic states, in our DFT code (576 atoms): 41 s on one H100.", "r²SCAN relaxation of the defect in the perfect supercell, with a search for lower electronic states, in our DFT code, 11 runs (577 atoms): 41 to 196 s each on one H200.", "r²SCAN relaxation of the defect in the perfect supercell, with a search for lower electronic states, in our DFT code, 3 runs (577 atoms): 59 to 97 s each on one H100.", "HSE06 single point of the defect in the perfect supercell, with a search for lower electronic states, in our DFT code, 2 runs (577 atoms): 89 s each on one H200.", "HSE06 single point of the host alone in the perfect supercell, with a search for lower electronic states, in our DFT code (576 atoms): 87 s on one H200.", "dielectric-dependent r²SCAN hybrid single point of the defect in the perfect supercell, with a search for lower electronic states, in our DFT code (577 atoms): 115 s on one H200.", "dielectric-dependent r²SCAN hybrid single point of the host alone in the perfect supercell, with a search for lower electronic states, in our DFT code (576 atoms): 114 s on one H200."]}